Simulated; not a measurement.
{"formula": "Mg4Pd7Ga6", "space_group": "Im-3m", "property": "orbital make-up of the electronic states", "method": {"name": "r²SCAN, with Löwdin's projections of the states", "program": "our DFT code", "known_error": "In our tests on 61 crystals, our DFT code and VASP agreed within 0.05 eV on a centre and 1 point on a share nine times in ten, but another choice of orbitals often changes a share by 10 to 60% of itself, and typically moves a centre by 0.1 eV, or by 0.3 for an early metal's d and 0.7 for a metal's p."}, "notes": ["Our DFT code projects the states on free atoms' orbitals, made orthogonal by Löwdin's method, and our own script averages over energy, so counts and shares are approximate.", "A shell's centre is the mean energy of the middle 80% of its filled states, over all its element's atoms, and its marks are the means around their 10% and 90% points. Its count includes its share of the bonds, so a formally empty shell has one too.", "Energies are from the Fermi level, and states are counted down to −12 eV, or −17 for Ga 4s and Ga 4p. A shell may have gaps between its marks, so its centre is a mean and needn't be a level. Weight in a distant band can pull a mark far out, and the centre too.", "Densities of states are of both spins, and are converged to about 5%, except beside narrow peaks and in dips. Those at the Fermi level are averaged over about 0.1 eV, so beside a steep edge they take in its tail.", "The rest of the states lies in shells that aren't named, such as most elements' outer s, or in no orbital, as between the atoms. Most metals' empty p shells aren't projected on, so their neighbours' counts and shares take in part of that weight."], "structure": {"cell": {"a": 8.184}, "sites": [["Mg", "8c", 0.25, 0.25, 0.25], ["Pd", "2a", 0, 0, 0], ["Pd", "12d", 0.25, 0, 0.5], ["Ga", "12e", 0.3104, 0, 0]], "relaxed_in": "r²SCAN", "starting_structure": "a calculated one from the Alexandria database"}, "values": {"filled_shells": {"Pd 4d": {"electrons_per_atom": 9.4, "centre_eV": -3.41, "lower_mark_eV": -5.0, "upper_mark_eV": -1.9}, "Ga 4s": {"electrons_per_atom": 1.3, "centre_eV": -6.48, "lower_mark_eV": -8.8, "upper_mark_eV": -1.3}, "Ga 4p": {"electrons_per_atom": 2.4, "centre_eV": -3.13, "lower_mark_eV": -6.5, "upper_mark_eV": -0.5}}, "states_at_the_fermi_level_per_eV_per_atom": 0.35, "mean_states_per_eV_per_atom_in_ranges_from_the_fermi_level": {"−1.5 to 0 eV": 0.38, "−0.3 to 0 eV": 0.34, "0 to 0.3 eV": 0.35, "0 to 1.5 eV": 0.24}, "shares_at_the_fermi_level_percent": {"Ga 4p": 48, "Pd 4d": 19, "Ga 4s": 10, "the rest": 23}, "states_at_the_fermi_level_per_eV_per_atom_of_its_element": {"Pd 4d": 0.17, "Ga 4s": 0.1, "Ga 4p": 0.48}}, "ground_state": {"method": "r²SCAN", "program": "our DFT code", "energy_above_hull_meV_per_atom": 21, "magnetic_order": "none"}, "notes_on_the_results": {"notes": ["Within 1.5 eV of the Fermi level the density of states, per eV and atom and averaged over about 0.1 eV, is highest (0.50) at the lower end of that range. Within 1.5 eV of the Fermi level it is lowest (0.14) at +1.25 eV."]}, "run_times": {"this_property": ["Our DFT code, r²SCAN single point with density of states (17 atoms, 6×6×6 k-mesh, 12×12×12 k-mesh for the density of states): 23 s on 16 vCPUs (AMD EPYC)."]}}